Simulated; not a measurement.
{"material": "amorphous SiO₂/largely crystalline HfO₂ with an oxide layer of 75% Po and 25% Lu", "family": "dipole layers between amorphous silica and largely crystalline hafnia", "design": {"dopant": "Lu", "codopant": "Po", "share": 75}, "added_cations_1e14_per_cm2": {"Lu": 1.81, "Po": 5.44}, "method": "Learned potentials made this structure. NEP89 quenched the two films, and PET-MAD relaxed them, and then, with every mass set to 25 u, melted the middle of the stack at 5000 K, held it at 3200 K for 4.5 ps, cooled it to 1400 K in 9 ps and then to 100 K, and relaxed it. r²SCAN at 500 eV (PAW, Γ point, dipole correction) then relaxed it for up to 12 steps, towards 0.12 eV/Å. Atoms tagged 0 stayed where the potentials put them, and those tagged 2 moved as one body. The undoped stacks' and crystalline oxides' values were calculated beforehand in the DFT code, with the same PAW files. A threshold shift is the vacuum step of a blank, which is the same stack with a layer of HfO₂, less this stack's.", "check_against_measurements": "This method missed its check: for six elements, differences between mean shifts were 0.32 V off, where 0.25 was allowed and predicting no change gives 0.44. That supports a large change's direction, and not its size. The other quantities are unchecked. No measured shift was compared for Lu. No measured shift was compared for Po.", "limits": "There is no silicon channel, gate metal or fixed charge, and the layer was put at the interface by hand. The potentials have no explicit long-range electrostatics. PET-MAD's energies favour large dipoles more than r²SCAN's do, so it probably exaggerates differences between layers. The slab's free faces can set its gap. The melt's height is fixed by an assumed volume for each oxide, which the added thickness mostly repeats.", "note": "This is one small glass. Its step scatters from glass to glass by 0.6 to 1.2 V, depending on the layer, so only the mean of many is a prediction. A state's shares are as the DFT code divides it among the atoms, and another division would give other shares.", "zero_of_the_shifts": "The blank only adds HfO₂ to HfO₂, which should shift nothing, yet its vacuum step lies 0.26 ± 0.05 V from that of the stack with no layer, for an unknown cause. So the zero of these shifts is unsure by about that much, and those from the blank were mostly more negative than the measured ones.", "threshold_shift_of_all_cells_V": {"mean": -0.796, "standard_error": 0.071, "cells": 125, "mean_from_the_stack_with_no_layer": -0.527}, "r2SCAN": {"vacuum_step_hafnia_less_silica_eV": 0.111, "slab_gap_eV": 2.987, "highest_filled_state_shares": {"O": 0.94, "Si": 0.0, "Hf": 0.04, "Lu": 0.02, "Po": 0.0}, "lowest_empty_state_shares": {"O": 0.46, "Si": 0.02, "Hf": 0.01, "Lu": 0.0, "Po": 0.51}, "threshold_shift_V": -1.733, "largest_force_left_eV_per_angstrom": 0.947, "dopants": {"Lu": {"effective_coordination_number": 5.46, "oxygen_bond_angstrom": 2.19, "share_of_its_oxygens_on_Si": 0.09, "share_of_its_oxygens_on_Hf": 0.91}, "Po": {"effective_coordination_number": 3.46, "oxygen_bond_angstrom": 2.054, "share_of_its_oxygens_on_Si": 0.32, "share_of_its_oxygens_on_Hf": 0.58}}, "Si_O_Si_bridges": 44, "oxygens_on_one_Si": 9, "O_O_bonds": 0}, "structure_from_the_learned_potentials": {"cell_angstrom": [10.5, 10.5, 29.0], "elements": "O Si O Si O O O Si Si Si Si O O O O O O O Si O O O O O O O O Si Si O O O Si Si Si Si O O O O O Si O Si Si O O Si O O O Si Si Si O O Si O O O O O O O O O O Si Si O O Si O O O O Hf O Hf O Hf O O O O O O O Hf O O O O Hf O Hf Hf Hf Hf Hf O O O O O O O O Hf Hf O O O O O O O O Hf Hf O O Hf O Hf O O Hf O Hf O Hf O O Hf O Hf O Hf Hf O Hf O O Lu Po O O O O O Po O O Po Lu Po O Po O O O O O O O Po", "tags": "11100011011101111000110011011101001011001111000111100000000100000100000112211211111112122112122122112222121111211122211212222222211211212212112211111111111111111111111", "positions_angstrom": [[2.77, 10.045, 15.956], [5.553, 4.788, 15.736], [6.727, 2.318, 9.904], [8.991, 2.382, 6.176], [5.299, 9.043, 7.076], [9.316, 6.219, 5.091], [1.45, 2.422, 16.344], [9.501, 1.352, 11.134], [4.609, 7.704, 7.659], [0.777, 5.564, 9.978], [6.63, 2.04, 11.509], [1.756, 9.487, 8.91], [9.418, 9.768, 7.438], [3.04, 10.442, 12.968], [6.965, 5.549, 9.498], [1.359, 1.541, 13.089], [4.267, 5.044, 9.535], [3.86, 3.095, 7.964], [1.38, 1.75, 6.536], [6.755, 5.609, 5.083], [5.078, 6.155, 16.498], [4.94, 7.479, 9.297], [10.026, 8.776, 5.09], [5.055, 3.831, 5.824], [6.146, 3.42, 12.194], [8.93, 0.99, 9.639], [8.08, 2.36, 7.53], [5.484, 6.034, 9.97], [8.396, 4.985, 14.83], [0.803, 5.281, 11.564], [10.437, 7.407, 7.288], [8.125, 1.582, 12.032], [5.292, 5.45, 5.757], [2.692, 6.386, 6.108], [2.403, 0.458, 9.062], [8.342, 5.941, 8.716], [1.738, 8.992, 11.509], [9.75, 5.542, 9.434], [0.071, 2.704, 6.449], [8.96, 0.892, 5.472], [1.754, 4.345, 9.388], [1.606, 0.152, 12.033], [0.08, 9.521, 20.255], [1.208, 8.493, 10.068], [9.948, 10.167, 5.94], [8.339, 5.241, 7.276], [8.464, 3.611, 5.258], [7.616, 1.483, 8.813], [10.449, 0.162, 11.658], [5.217, 3.261, 16.244], [5.584, 0.881, 11.928], [4.161, 2.634, 6.442], [5.199, 0.071, 7.591], [8.218, 5.172, 5.656], [0.951, 0.298, 5.937], [2.693, 2.35, 5.77], [10.4, 7.28, 5.657], [2.547, 5.174, 7.201], [3.906, 0.121, 8.569], [10.117, 8.563, 9.8], [8.208, 7.57, 8.557], [5.4, 6.366, 7.124], [3.919, 6.022, 5.073], [6.625, 0.3, 8.298], [1.715, 1.569, 8.099], [1.556, 5.877, 16.116], [4.995, 1.237, 6.464], [9.597, 8.398, 8.288], [3.162, 4.442, 8.528], [3.12, 7.67, 7.002], [1.366, 6.71, 5.256], [6.162, 4.929, 12.801], [0.741, 1.056, 18.574], [1.817, 9.753, 23.922], [1.818, 6.255, 23.927], [8.118, 6.094, 19.557], [4.1, 4.508, 19.753], [1.815, 2.752, 23.923], [6.875, 9.766, 17.772], [1.279, 3.974, 13.781], [4.228, 0.985, 19.809], [5.385, 8.295, 18.226], [2.957, 2.723, 19.963], [8.162, 9.726, 19.279], [2.68, 7.977, 17.562], [4.222, 4.505, 21.913], [5.455, 0.225, 16.037], [9.471, 4.511, 21.912], [2.968, 8.004, 23.498], [5.24, 9.72, 20.416], [5.41, 6.451, 20.207], [9.475, 8.003, 21.913], [3.036, 7.402, 14.295], [2.964, 1.003, 23.495], [6.742, 1.006, 22.11], [1.578, 6.123, 18.133], [0.382, 9.753, 22.393], [5.632, 6.255, 22.397], [4.002, 8.155, 19.789], [9.416, 7.952, 19.682], [9.468, 1.01, 21.91], [1.497, 4.505, 22.108], [9.508, 9.757, 23.861], [9.506, 2.757, 23.863], [7.832, 7.778, 17.612], [9.51, 6.255, 23.869], [0.157, 6.288, 20.283], [5.408, 9.024, 13.829], [1.729, 10.022, 17.754], [9.482, 8.181, 16.301], [6.746, 4.506, 22.107], [0.26, 4.479, 18.251], [10.392, 7.336, 17.991], [2.869, 4.462, 18.12], [4.218, 1.004, 21.913], [7.069, 6.254, 23.926], [4.259, 9.756, 23.871], [2.917, 6.387, 19.725], [0.336, 2.434, 14.784], [8.213, 1.005, 23.495], [5.698, 4.614, 18.477], [4.259, 6.252, 23.866], [8.218, 8.004, 23.497], [1.502, 8.004, 22.107], [2.964, 4.502, 23.497], [7.066, 2.757, 23.924], [6.749, 8.003, 22.109], [5.628, 2.756, 22.397], [7.068, 9.753, 23.924], [9.469, 4.509, 19.807], [10.323, 2.765, 11.119], [5.63, 9.754, 22.398], [0.246, 2.884, 20.295], [2.869, 9.837, 19.492], [0.379, 2.755, 22.394], [7.825, 1.224, 17.029], [8.216, 4.505, 23.496], [1.493, 1.004, 22.106], [1.568, 2.869, 18.481], [0.381, 6.256, 22.397], [5.426, 2.76, 20.24], [6.449, 6.468, 18.43], [4.224, 8.01, 21.916], [4.256, 2.754, 23.865], [9.496, 0.946, 19.721], [1.094, 6.524, 14.304], [0.356, 8.305, 14.822], [8.349, 2.911, 19.291], [3.273, 1.353, 17.806], [2.275, 0.92, 10.627], [5.597, 5.961, 11.622], [1.654, 3.373, 11.898], [9.178, 3.571, 14.844], [9.68, 0.806, 14.744], [4.626, 9.521, 12.141], [6.586, 2.702, 18.229], [4.039, 8.204, 15.845], [7.651, 5.259, 13.368], [7.698, 0.816, 15.05], [1.601, 6.95, 9.74], [7.203, 4.856, 15.96], [5.784, 0.793, 18.57], [5.205, 4.93, 14.123], [10.424, 9.676, 17.095], [7.804, 9.422, 15.802], [9.341, 6.241, 15.186], [3.828, 1.441, 15.831]]}, "structure_after_r2SCAN": {"cell_angstrom": [10.5, 10.5, 29.0], "elements": "O Si O Si O O O Si Si Si Si O O O O O O O Si O O O O O O O O Si Si O O O Si Si Si Si O O O O O Si O Si Si O O Si O O O Si Si Si O O Si O O O O O O O O O O Si Si O O Si O O O O Hf O Hf O Hf O O O O O O O Hf O O O O Hf O Hf Hf Hf Hf Hf O O O O O O O O Hf Hf O O O O O O O O Hf Hf O O Hf O Hf O O Hf O Hf O Hf O O Hf O Hf O Hf Hf O Hf O O Lu Po O O O O O Po O O Po Lu Po O Po O O O O O O O Po", "tags": "11100011011101111000110011011101001011001111000111100000000100000100000112211211111112122112122122112222121111211122211212222222211211212212112211111111111111111111111", "positions_angstrom": [[2.396, 10.047, 16.095], [5.279, 4.823, 15.602], [6.698, 2.386, 9.814], [8.991, 2.382, 6.176], [5.299, 9.043, 7.076], [9.316, 6.219, 5.091], [1.156, 2.435, 16.17], [9.436, 1.362, 11.118], [4.609, 7.704, 7.659], [0.787, 5.564, 9.966], [6.56, 2.131, 11.419], [1.756, 9.49, 8.922], [9.418, 9.768, 7.438], [3.009, 10.463, 12.962], [6.967, 5.568, 9.504], [1.253, 1.525, 13.102], [4.284, 5.07, 9.486], [3.86, 3.095, 7.964], [1.38, 1.75, 6.536], [6.755, 5.609, 5.083], [4.77, 6.225, 16.276], [4.937, 7.512, 9.28], [10.026, 8.776, 5.09], [5.055, 3.831, 5.824], [6.147, 3.545, 12.062], [8.903, 0.99, 9.611], [8.08, 2.36, 7.53], [5.48, 6.071, 9.942], [8.193, 5.095, 14.822], [0.786, 5.296, 11.542], [10.437, 7.407, 7.288], [8.029, 1.601, 11.946], [5.292, 5.45, 5.757], [2.692, 6.386, 6.108], [2.401, 0.463, 9.072], [8.342, 5.941, 8.716], [1.679, 9.001, 11.522], [9.761, 5.545, 9.405], [0.071, 2.704, 6.449], [8.96, 0.892, 5.472], [1.771, 4.344, 9.392], [1.566, 0.172, 12.044], [0.005, 9.549, 19.791], [1.194, 8.501, 10.078], [9.948, 10.167, 5.94], [8.339, 5.241, 7.276], [8.464, 3.611, 5.258], [7.598, 1.496, 8.8], [10.414, 0.185, 11.596], [4.98, 3.266, 15.983], [5.454, 1.03, 11.83], [4.161, 2.634, 6.442], [5.199, 0.071, 7.591], [8.218, 5.172, 5.656], [0.951, 0.298, 5.937], [2.693, 2.35, 5.77], [10.4, 7.28, 5.657], [2.547, 5.174, 7.201], [3.906, 0.121, 8.569], [10.107, 8.567, 9.795], [8.208, 7.57, 8.557], [5.4, 6.366, 7.124], [3.919, 6.022, 5.073], [6.625, 0.3, 8.298], [1.715, 1.569, 8.099], [1.477, 6.101, 16.046], [4.995, 1.237, 6.464], [9.597, 8.398, 8.288], [3.162, 4.442, 8.528], [3.12, 7.67, 7.002], [1.366, 6.71, 5.256], [6.054, 5.024, 12.738], [0.589, 1.126, 18.39], [1.725, 9.827, 23.622], [1.726, 6.329, 23.626], [7.988, 6.088, 19.297], [3.95, 4.536, 19.524], [1.723, 2.826, 23.622], [6.687, 9.847, 17.688], [0.954, 3.966, 13.739], [4.035, 1.056, 19.556], [5.288, 8.314, 17.879], [2.783, 2.816, 19.797], [7.937, 9.866, 19.211], [2.694, 7.942, 17.601], [4.13, 4.579, 21.613], [5.08, 0.133, 15.773], [9.379, 4.585, 21.611], [2.875, 8.078, 23.198], [5.16, 9.763, 20.066], [5.341, 6.559, 19.896], [9.383, 8.077, 21.613], [2.876, 7.538, 14.146], [2.872, 1.077, 23.195], [6.65, 1.08, 21.809], [1.413, 6.185, 18.135], [0.289, 9.827, 22.093], [5.54, 6.329, 22.097], [3.888, 8.221, 19.519], [9.186, 8.031, 19.407], [9.376, 1.084, 21.61], [1.405, 4.579, 21.808], [9.416, 9.831, 23.561], [9.414, 2.832, 23.562], [7.86, 7.908, 17.634], [9.418, 6.329, 23.568], [0.046, 6.352, 19.916], [5.595, 9.084, 13.509], [1.18, 9.838, 17.848], [9.294, 8.323, 16.085], [6.654, 4.58, 21.807], [0.09, 4.565, 17.978], [10.475, 7.72, 17.763], [2.687, 4.549, 17.927], [4.126, 1.078, 21.612], [6.977, 6.328, 23.625], [4.167, 9.83, 23.57], [2.808, 6.395, 19.656], [-0.044, 2.413, 14.7], [8.121, 1.079, 23.194], [5.52, 4.683, 18.182], [4.167, 6.326, 23.566], [8.126, 8.078, 23.197], [1.41, 8.078, 21.806], [2.872, 4.576, 23.196], [6.973, 2.831, 23.624], [6.657, 8.077, 21.808], [5.536, 2.83, 22.096], [6.976, 9.828, 23.623], [9.302, 4.527, 19.53], [10.236, 2.794, 11.111], [5.538, 9.828, 22.097], [0.094, 2.961, 20.006], [2.723, 9.907, 19.355], [0.287, 2.829, 22.093], [7.531, 1.216, 16.706], [8.124, 4.579, 23.196], [1.401, 1.078, 21.806], [1.418, 2.94, 18.269], [0.289, 6.33, 22.097], [5.3, 2.824, 19.93], [6.344, 6.481, 18.186], [4.132, 8.084, 21.615], [4.163, 2.828, 23.565], [9.27, 1.079, 19.462], [1.028, 6.647, 14.251], [0.189, 8.421, 14.637], [8.198, 2.976, 18.907], [3.088, 1.557, 17.673], [2.269, 0.935, 10.629], [5.524, 6.074, 11.573], [1.51, 3.373, 11.963], [8.902, 3.648, 14.832], [9.262, 0.824, 14.405], [4.604, 9.638, 11.997], [6.375, 2.772, 17.912], [3.856, 8.235, 15.819], [7.509, 5.399, 13.338], [7.301, 0.659, 14.782], [1.593, 6.963, 9.724], [6.934, 5.002, 15.896], [5.552, 0.878, 18.251], [5.005, 4.969, 13.966], [9.921, 9.994, 16.85], [7.475, 9.322, 15.614], [9.146, 6.322, 15.192], [3.427, 1.324, 15.721]]}, "run_times": ["melt and quench of 2 cells with the learned potential PET-MAD, 64 runs (167 atoms): 2,198 to 5,566 s each on 4 vCPUs (AMD EPYC, Intel Xeon).", "r²SCAN relaxation, 126 runs (167 atoms): 464 to 2,508 s each on 16 vCPUs (AMD EPYC, Intel Xeon).", "HSE06 single point, 4 runs (167 atoms): 649 to 1,400 s each on 16 vCPUs (AMD EPYC, Intel Xeon)."]}